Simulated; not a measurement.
{"material": "amorphous Ti₅₇Nb₄₃ oxide", "family": "optical oxide films and glasses", "design": {"base": "Nb", "second": "Ti", "second_percent": 57, "third": null, "third_percent": 0, "fourth": null, "fourth_percent": 0}, "nominal_atomic_percent": {"Nb": 13.37, "O": 68.9, "Ti": 17.73}, "method": "The learned potential PET-MAD-S 1.6 cooled 6 melts of about 102 atoms (starting temperature 3200 to 3800 K) at 71 to 84 K/ps, with its pressure corrected to DFT's, to 45% of their starting temperature, and then to 300 K in a few ps. r²SCAN+rVV10 then relaxed each glass's atoms and volume at 0 K. Springs kept the hot anions from pairing. So fast a quench leaves more disorder than a real glass has, and the composition may really crystallise or unmix. VASP then calculated the cells in r²SCAN+rVV10 at one k-point, without spin. A cell counts as relaxed if no force is over 0.15 eV/Å. A learned potential proposes how the ions follow a strain or a field, and directions in which it slides are pinned. That can leave one cell's modulus a fifth too high. The moduli are Voigt's averages, an upper bound. Neighbours are counted within 1.32 times the cation's usual distance to its three nearest anions, and their means are over the cations. The mean bond length averages each kind of bond's median. The formation energy is from the elements' crystals and molecules, whose runs had their own cutoff and k-meshes, with no correction. The electrons' responses are plain r²SCAN's. The spectrum is of independent electrons on a finer mesh, with the empty bands raised by HSE06's shift. Tauc's line is fitted where α is 30,000 to 200,000 per cm, and no gap is given where it ends well below the cells' lowest transitions. The index is at 633 nm, from ε∞ in a finite field, with that spectrum's dispersion.", "check_against_measurements": {"summary": "Against measurements on dense films and bulk glasses of oxides and oxynitrides, this method's mean error, and its root-mean-square error in a change, were: density 1% low and 5% (45 cases); Young's modulus 18% low and 21% (29 cases); index 1% high and 3% (34 cases); dielectric constant κ 3% low and 37% (76 cases); Tauc gap 13% low and 23% (31 cases, and 1 with no value). Over amorphous materials of all sorts, they were 1% high and 2% for 50 bond lengths, and 1% high and 13% for 53 coordination numbers. No formation energy or thermal conductivity was compared.", "properties": {"density": {"bar": "met", "least_change_taken_as_resolved": "12%"}, "Young's modulus": {"bar": "missed, with an error in a change of 21% (23% among films), against a bar of 11% and 64% for predicting no change", "least_change_taken_as_resolved": "26%"}, "refractive index": {"bar": "missed, with an error in a change of 4.1% among films, against a bar of 3.5% and 19% for predicting no change", "least_change_taken_as_resolved": "7%"}, "dielectric constant κ": {"bar": "missed, with an error in a change of 37% (45% among films), against a bar of 15% and 90% for predicting no change", "least_change_taken_as_resolved": "57%"}, "Tauc gap": {"bar": "missed, with an error in a change of 23%, against a bar of 9% and 39% for predicting no change", "least_change_taken_as_resolved": "26%"}, "mean bond length": {"bar": "missed, with an error in a change of 2.7% among films, against a bar of 2% and 22% for predicting no change", "least_change_taken_as_resolved": "4%"}, "mean coordination number": {"bar": "missed, with an error in a change of 13% (15% among films), against a bar of 10% and 69% for predicting no change", "least_change_taken_as_resolved": "17%"}}}, "density_g_per_cm3": {"mean": 4.163, "standard_error": 0.071, "cells": 6}, "youngs_modulus_gpa": {"mean": 87.765, "standard_error": 5.071, "cells": 5}, "refractive_index": {"mean": 2.316, "standard_error": 0.033, "cells": 4}, "static_dielectric_constant": {"mean": 27.476, "standard_error": 1.76, "cells": 4}, "tauc_gap_ev": {"mean": 4.085, "standard_error": 0.062, "cells": 4}, "mean_coordination": {"mean": 5.568, "standard_error": 0.057, "cells": 6}, "mean_bond_length_angstrom": {"mean": 1.941, "standard_error": 0.004, "cells": 6}, "formation_energy_ev_per_atom": {"mean": -3.072, "standard_error": 0.004, "cells": 6}, "reuss_lower_bound_on_youngs_modulus_gpa": 79.855, "neighbours": {"Nb": {"O": {"number": 5.805, "median_distance_angstrom": 1.969}}, "O": {"Nb": {"number": 1.131, "median_distance_angstrom": 1.969}, "Ti": {"number": 1.382, "median_distance_angstrom": 1.917}}, "Ti": {"O": {"number": 5.389, "median_distance_angstrom": 1.917}}}, "spectrum": {"note": "Near and below the gap it includes the defect states that so fast a quench leaves.", "photon_energy_ev": [3.1, 3.6, 4.1, 4.6, 5.1, 5.6, 6.1, 6.6, 7.1], "epsilon_2": [0.0, 0.0, 0.084, 1.359, 4.728, 6.749, 7.011, 6.417, 5.842]}, "notes_on_the_results": {"remarks": ["Cell 4 gave no elastic constants. They came out unstable, which this method's noise can cause.", "HSE06's highest filled and lowest empty levels at Γ, which may be a defect's, lie 4.09, 4.00, 4.26, 4.01 eV apart in the cells. It puts the six levels on each side of the gap 1.12 eV further apart, on average, than r²SCAN does.", "Tauc's line is fitted to the cells' mean r²SCAN spectrum of independent electrons, raised by that much, where α is 30,000 to 200,000 cm⁻¹. α first reaches 10,000 cm⁻¹ at 4.20 eV and 100,000 cm⁻¹ at 4.60 eV.", "The cells' own indices are 2.284, 2.402, 2.249, 2.328, and those cells' mean density is 4.180 g/cm³."]}, "run_times": ["melt and quench on the learned potential PET-MAD-S 1.6 (with VASP's single points, to correct its pressure), 6 runs (96 to 103 atoms): 5,205 to 5,904 s each on 4 vCPUs (AMD EPYC).", "r²SCAN+rVV10 relaxation in VASP, 6 runs (96 to 103 atoms): 437 to 1,441 s each on 16 vCPUs (AMD EPYC, Intel Xeon).", "r²SCAN response to a field in VASP, 4 runs (96 to 103 atoms): 1,576 to 2,802 s each on 16 vCPUs (AMD EPYC, Intel Xeon).", "r²SCAN+rVV10 force constants in VASP, 4 runs (96 to 103 atoms): 619 to 1,651 s each on 16 vCPUs (AMD EPYC, Intel Xeon).", "r²SCAN+rVV10 elastic constants in VASP, 5 runs (103 atoms): 1,748 to 3,367 s each on 16 vCPUs (AMD EPYC).", "HSE06 levels in VASP, 4 runs (96 to 103 atoms): 172 to 397 s each on 16 vCPUs (AMD EPYC, Intel Xeon).", "r²SCAN optical spectrum in VASP, 4 runs (96 to 103 atoms): 699 to 1,243 s each on 16 vCPUs (AMD EPYC, Intel Xeon).", "r²SCAN+rVV10 elastic constants in VASP, with no result: 960 s on 16 vCPUs (AMD EPYC)."]}